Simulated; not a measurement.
{"formula": "Co25Ni4", "space_group": "I-43m", "property": "electric field gradients and quadrupole couplings", "method": {"name": "r²SCAN", "program": "our DFT code", "known_error": "In our tests on 74 crystals, none a known magnet or with a U, 83 quadrupole couplings lay typically 10% from the measured ones, but small ones can be far off, and in four salts with nearly degenerate d orbitals Fe's Mössbauer splittings were mostly 1.6 to 3 times too large."}, "notes": ["The gradients are for atoms at rest. Vzz is the tensor's principal value of largest size. A coupling is the size of eQVzz/h, for the isotope's tabulated quadrupole moment Q (Stone, IAEA, INDC(NDS)-0833, 2021). A site's number counts its element's sites in the structure's order.", "The gradient at Ni is less sure than the known error says. In our repeats of gradients over 0.3 × 10²¹ V/m² that passed our other checks, our DFT code's and VASP's sizes differed by over a quarter at 17 of 48 sites of Ni and 12 of 44 of Ir, against 4% of all others.", "The gradients are those of the magnetic state, whose order, uneven filling of the orbitals or slight distortion can give a site a gradient or an asymmetry that the structure's symmetry forbids. Where it makes a site's atoms differ, the largest is given. An NQR line leaves out the hyperfine field of that order, which would split it.", "The remaining notes are on the crystal's structure and ground state.", "r²SCAN puts the magnetic metals Cr, Fe and Co too low in energy beside many of their compounds, so one that has been made can seem unstable, most of all where that element is among its competing phases.", "r²SCAN can give a metal moments that are too large, or that the real one lacks, and can choose the wrong order."], "caution": "Some of these results are doubtful; see the notes after them.", "structure": {"cell": {"a": 8.57}, "sites": [["Co", "2a", 0, 0, 0], ["Co", "24g", 0.0915, 0.0915, 0.2823], ["Co", "24g", 0.141, 0.141, 0.5399], ["Ni", "8c", 0.3228, 0.3228, 0.3228]], "relaxed_in": "r²SCAN", "starting_structure": "a calculated one from the Open Quantum Materials Database"}, "values": {"sites": {"Co1": {"Vzz_1e21_V_per_m2": 0.0}, "Co2": {"Vzz_1e21_V_per_m2": -2.61, "asymmetry": 0.16, "Vzz_axis": "at 72° to its shortest bond (to Co)", "isotope": "59Co", "quadrupole_coupling_size_MHz": 26.5, "highest_NQR_line_MHz": 5.66}, "Co3": {"Vzz_1e21_V_per_m2": 2.64, "asymmetry": 0.67, "Vzz_axis": "at 62° to its shortest bond (to Co)", "isotope": "59Co", "quadrupole_coupling_size_MHz": 26.8, "highest_NQR_line_MHz": 5.47}, "Ni": {"Vzz_1e21_V_per_m2": -0.46, "asymmetry": 0.0, "isotope": "61Ni", "quadrupole_coupling_size_MHz": 1.79, "highest_NQR_line_MHz": 0.896}}}, "ground_state": {"method": "r²SCAN", "program": "our DFT code", "energy_above_hull_meV_per_atom": 72, "magnetic_order": "ferromagnetic"}, "notes_on_the_results": {"notes": ["By Löwdin's projections, Co2's d orbitals hold 7.78 electrons, and dxy + dx²−y² − (dxz + dyz)/2 − dz² is −0.06, with z along the axis of Vzz; Co3's d orbitals hold 7.76 electrons, and dxy + dx²−y² − (dxz + dyz)/2 − dz² is +0.08, with z along the axis of Vzz. These counts move charge from anions to cations, so they compare only between sites with like neighbours, and to about 0.03 electron. A positive imbalance makes Vzz more positive, but uneven p orbitals, which aren't counted, often outweigh it.", "At Ni, a coarser mesh of k-points may change the gradient by up to a quarter, or by 0.04 × 10²¹ V/m² where it is small."]}, "run_times": {"this_property": ["Our DFT code, r²SCAN single point with electric field gradients, 2 runs (29 atoms, spin-polarised): 2.5 min (6×6×6 k-mesh) and 3.7 min (7×7×7 k-mesh) on 16 vCPUs (Intel Xeon).", "Our DFT code, r²SCAN single point (29 atoms, 7×7×7 k-mesh, spin-polarised): 6.0 min on 16 vCPUs (Intel Xeon).", "Together these used 3.2 vCPU-hours."]}}